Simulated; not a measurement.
{"formula": "Tl2CeCl6", "space_group": "P2_1/c", "property": "band gap", "method": {"name": "HSE06, without phonons or spin–orbit coupling, but for the values that name the coupling", "program": "dft", "known_error": "In our three tests on gaps that end in an empty f level, HSE06 without spin–orbit coupling lay 0 to 1.1 eV above the measured optical gap."}, "notes": ["HSE06's band edges were sought on its k-mesh, at points where the ground state's bands lie at or near their edges, and where its own levels pointed to a narrower gap. So a place that symmetry doesn't fix is usually taken from those bands, and is only rough.", "The change that spin–orbit coupling makes to the gap is from HSE06 made self-consistent with it.", "In our tests on five halides of Tl or Pb, HSE06's gap with the coupling was 0.4 to 1.0 eV narrower than the measured one.", "Coordinates of k are in the reciprocal axes of the conventional cell."], "caution": "The crystal's structure or ground state is in some doubt; see the notes after the results.", "structure": {"cell": {"a": 7.168, "b": 7.334, "c": 12.356, "beta": 124.5}, "sites": [["Tl", "4e", 0.2687, 0.0579, 0.7538], ["Ce", "2a", 0, 0, 0], ["Cl", "4e", 0.1806, 0.0069, 0.2527], ["Cl", "4e", 0.2365, 0.7071, 0.0338], ["Cl", "4e", 0.3316, 0.2041, 0.0359]], "relaxed_in": "r²SCAN+rVV10", "starting_structure": "a calculated one from the Alexandria database"}, "values": {"band_gap_eV": 2.58, "gap_type": "direct", "valence_top_at": "near k = (0, 0.25, 0)", "conduction_bottom_at": "near k = (0, 0.25, 0)", "least_direct_gap_eV": 2.58, "band_gap_with_spin_orbit_eV": 2.45, "least_direct_gap_with_spin_orbit_eV": 2.45}, "ground_state": {"method": "r²SCAN+rVV10", "program": "dft", "energy_above_hull_meV_per_atom": 18, "band_gap_eV": 1.4, "band_gap_with_spin_orbit_eV": 1.32, "magnetic_order": "none"}, "notes_on_the_results": {"notes": ["The conduction bands are as low at Γ, to within 0.01 eV.", "The remaining notes are on the crystal's structure and ground state.", "The crystal's relaxation moved far from the starting structure."]}, "run_times": {"this_property": ["HSE06 single point with band energies (18 atoms, 36 k-points, bands at 8 k-points): 3.2 min on 32 vCPUs (AMD EPYC).", "HSE06 single point with band energies (18 atoms, 8 k-points, bands at 1 k-point): 1.8 min on 16 vCPUs (Intel Xeon).", "HSE06+SOC single point with band energies (18 atoms, 8 k-points, bands at 1 k-point): 7.9 min on 32 vCPUs (AMD EPYC).", "Together these used 6.4 vCPU-hours."]}}